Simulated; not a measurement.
{"formula": "CoCl2", "space_group": "R-3m", "property": "band gap and magnetic moments under pressure", "method": {"name": "r²SCAN+U+rVV10 (U = 2.3 eV on Co), from cells of slightly less and more volume with the shape and atoms relaxed, at 0 K", "program": "dft", "known_error": "In our tests of r²SCAN on nine mostly stiff crystals without moments, the gap's dE/d ln V was on average 1.0 eV from the measured one and its dE/dP 7 meV per GPa, though a soft crystal's error per GPa can be many times that, and those tests say nothing of a magnet's slopes."}, "notes": ["Its molecules, chains or layers are only weakly bound to one another, so the modulus, and any slope per GPa, is rough.", "The remaining notes are on the crystal's structure and ground state.", "In our tests on five chlorides and bromides, the gap in r²SCAN with a U was up to 1.5 eV too narrow.", "r²SCAN+U+rVV10 can choose the wrong magnetic order, or give one to a crystal that really has none."], "caution": "Some of these results are doubtful; see the notes after them.", "structure": {"cell": {"a": 3.555, "c": 17.174}, "sites": [["Co", "3a", 0, 0, 0], ["Cl", "6c", 0, 0, 0.2559]], "relaxed_in": "r²SCAN+U+rVV10 (U = 2.3 eV on Co)", "starting_structure": "a measured one from the Crystallography Open Database"}, "values": {"gap_slope_with_pressure_meV_per_GPa": -28.6, "gap_slope_with_log_volume_eV": 0.67, "least_direct_gap_slope_with_log_volume_eV": 0.85, "log_moment_slope_with_log_volume": 0.02, "hydrostatic_bulk_modulus_GPa": 23.3}, "measured": ["Measured: bulk modulus 22.9 GPa."], "ground_state": {"method": "r²SCAN+U+rVV10", "program": "dft", "energy_above_hull_meV_per_atom": 0, "band_gap_eV": 3.16, "magnetic_order": "antiferromagnetic"}, "notes_on_the_results": {"notes": ["With 2% less and more volume (steps of 0.02 in ln V), and the shape and atoms relaxed, in the same magnetic order, the pressure changes by +0.52 and −0.41 GPa, which is a bulk modulus of 23.3 GPa. Each 1% of volume changes a by 0.14% and c by 0.72%.", "The r²SCAN+U+rVV10 gap changes by −13 meV when squeezed and by +13 meV when stretched, so dE/d ln V is 0.67 eV and dE/dP is −28.6 meV per GPa.", "The least direct gap changes by −17 meV when squeezed and by +17 meV when stretched, so its dE/d ln V is 0.85 eV and its dE/dP is −36.5 meV per GPa.", "The integral of the spin density's size, which is 1.01 μB per atom, changes by −0.04% when squeezed and by +0.03% when stretched, so d ln m/d ln V is 0.02.", "A slope of under 1 eV in the volume is within the method's error, so even its sign is unsure."]}, "run_times": {"this_property": ["r²SCAN+U+rVV10 relaxation in a fixed cell, 5 runs (6 atoms, 432 k-points, spin-polarised): from 7 s (2 steps) to 13 s (3 steps) on 16 vCPUs (AMD EPYC), summing to 47 s.", "r²SCAN+U+rVV10 single point with band energies (6 atoms, 432 k-points, bands at 42 k-points, spin-polarised): 12 s on 16 vCPUs (AMD EPYC).", "r²SCAN+U+rVV10 single point with band energies, 2 runs (6 atoms, 432 k-points, bands at 23 k-points, spin-polarised): 14 to 15 s each on 4 vCPUs (AMD EPYC).", "Together these used 18 vCPU-minutes."]}}